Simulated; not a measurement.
{"material": "amorphous B₅₁Ti₂₅Al₂₄ oxide", "nominal_atomic_percent": {"Al": 9.14, "B": 19.43, "O": 61.9, "Ti": 9.52}, "how_its_cells_were_made": "The learned potential PET-MAD-S 1.6 cooled 6 melts of about 98 atoms (starting temperature 3400 to 4100 K) at 93 to 110 K/ps, with its pressure corrected to DFT's, to 45% of their starting temperature, and then to 300 K in a few ps. VASP, in r²SCAN+rVV10 without spin, then relaxed each glass's atoms and volume at 0 K. Springs kept the hot anions from pairing. So fast a quench leaves more disorder than a real glass has, and the composition may really crystallise or unmix.", "cell": "Number 1 of 6. One cell's values scatter about the glass's.", "atoms_in_the_cell": {"Al": 9, "B": 19, "O": 60, "Ti": 9}, "structure": {"method": "A learned potential's quench, last relaxed in r²SCAN+rVV10 by our DFT code.", "cubic_cell_side_angstrom": 10.432, "positions_angstrom": {"Al": [[5.24, 2.3, 8.88], [2.46, 1.03, 8.1], [5.18, 10.16, 9.48], [6.35, 9.7, 1.82], [3.42, 8.87, 1.19], [4.72, 3.76, 3.26], [4.38, 2.15, 5.83], [9.28, 8.41, 0.3], [2.6, 4.32, 8.61]], "B": [[4.03, 7.59, 5.41], [7.61, 9.23, 8.48], [6.98, 2.05, 7.25], [7.13, 6.29, 0.38], [7.01, 7.2, 7.09], [1.02, 0.12, 0.7], [9.07, 0.1, 1.54], [1.67, 2.37, 10.39], [5.53, 1.94, 1.34], [0.71, 7.08, 3.53], [6.72, 5.5, 2.72], [5.67, 9.07, 4.31], [9.85, 9.86, 5.52], [8.84, 6.53, 2.33], [5.85, 1.14, 3.86], [9.36, 2.58, 1.72], [7.75, 5.09, 6.16], [7.91, 1.0, 5.27], [2.63, 8.48, 3.79]], "O": [[5.28, 8.07, 5.21], [6.39, 7.34, 10.19], [6.39, 5.67, 1.41], [8.85, 8.93, 9.08], [3.94, 3.87, 5.82], [5.64, 1.82, 6.99], [9.05, 1.28, 2.14], [6.53, 4.48, 6.44], [0.74, 1.37, 0.22], [4.34, 3.72, 8.4], [6.41, 8.72, 3.23], [3.6, 5.95, 8.48], [8.68, 10.35, 4.99], [5.7, 1.58, 0.04], [8.45, 6.96, 1.04], [7.87, 6.45, 6.34], [4.06, 0.93, 8.81], [3.31, 7.41, 0.19], [1.96, 1.59, 3.38], [2.19, 3.07, 0.97], [7.65, 5.36, 9.8], [5.37, 10.39, 4.57], [8.69, 3.04, 0.63], [7.12, 1.56, 4.34], [1.46, 7.44, 7.83], [5.87, 6.61, 7.63], [4.49, 8.78, 8.58], [7.07, 2.69, 8.49], [6.85, 10.21, 8.96], [3.6, 8.75, 2.9], [0.59, 10.34, 4.98], [5.04, 3.11, 1.69], [3.03, 4.35, 3.4], [0.39, 7.83, 10.06], [8.86, 4.36, 5.84], [5.88, 4.97, 3.62], [10.08, 6.92, 2.68], [2.9, 8.31, 5.12], [1.2, 6.14, 4.4], [2.01, 2.57, 9.04], [8.02, 5.84, 3.13], [9.89, 8.93, 6.49], [1.29, 10.21, 8.3], [8.0, 1.56, 6.55], [8.05, 9.67, 1.24], [10.25, 9.88, 1.11], [1.36, 8.25, 3.31], [2.88, 1.37, 6.36], [10.24, 3.34, 2.4], [1.68, 4.55, 7.01], [7.26, 8.49, 7.38], [3.83, 6.27, 5.8], [2.2, 10.01, 0.75], [5.01, 9.5, 0.7], [0.23, 1.96, 6.59], [1.11, 3.48, 4.82], [4.85, 2.19, 4.14], [1.51, 5.12, 9.76], [5.92, 0.95, 2.33], [9.74, 3.9, 8.39]], "Ti": [[10.38, 3.73, 6.67], [0.29, 8.76, 8.11], [1.84, 6.82, 9.54], [1.62, 3.21, 2.75], [4.87, 5.08, 7.01], [2.34, 4.94, 5.19], [1.36, 1.5, 5.19], [8.34, 3.78, 9.47], [4.81, 7.23, 9.26]]}}, "density": {"method": "The volume that VASP's r²SCAN+rVV10 gave after the learned potential's quench.", "known_error": "It was 4% from the measured density (root mean square) in 45 oxide glasses and dense films.", "g_per_cm3": 2.69}, "thermal_conductivity": {"method": "Calculated by the harmonic theory of Allen and Feldman, in r²SCAN+rVV10 without spin, by our plane-wave PAW DFT code. That relaxed the cell's atoms again at its volume, to 0.003 eV/Å, and found its force constants by perturbation theory, at 500 eV and Γ. They were interpolated to 4×4×4 wavevectors, with the long-ranged forces of the Born charges. A mode's diffusivity sums its couplings to the others by the heat flux, and we gave that sum's delta function a Gaussian's standard deviation of 1.7 meV, which is four spacings of the lower half of the modes. The modes have Bose–Einstein statistics, and the structure is frozen at every temperature. Anharmonicity, the long free paths of sound waves, any electrons' heat and a film's interfaces are left out.", "known_error": "It usually reads low, and it failed its check on films. For about 55 bulk oxide glasses at room temperature, it gave a median 0.8 of the measured value, and 0.65 to 1.1 for eight in ten. About a quarter of those were measured as diffusivities, which we multiplied by our own heat capacities. For 19 oxide and nitride films the median was 0.8 too, but that range was 0.5 to 1.6, and it predicted the changes between one laboratory's films no better than assuming none. In–Zn and In–Ga–Zn oxides read 0.45 to 0.75, and no oxide of Hf or Zr could be checked. Other temperatures are nearly unchecked, and the cold values can be much lower still, as Si₃N₄'s was at 100 K.", "at_300_k_w_per_m_k": 0.836, "along_x_y_and_z_at_300_k_w_per_m_k": [0.938, 0.815, 0.754], "by_temperature_w_per_m_k": {"100 K": 0.401, "150 K": 0.56, "200 K": 0.679, "250 K": 0.768, "300 K": 0.836, "400 K": 0.929, "500 K": 0.989, "600 K": 1.03}}, "dielectric_response": {"method": "Perturbation theory in r²SCAN+rVV10 by our DFT code, on a shifted 2×2×2 mesh, with the ions' part from the harmonic modes at Γ. One soft mode can dominate that part in a cell.", "known_error": "These weren't themselves checked against measurements. In 356 oxide cells both constants were a median 2% above those of a method in VASP, whose static constant erred by about 25% against measured oxides. That one was 1.6 to 1.8 times too high for five of nine films with much La or Zr, and only 0.4 to 0.6 of the four highest measured constants, those of Nb₂O₅, SrTa₂O₆, LaLuO₃ and a bismuth borate.", "electronic_dielectric_constant": 3.02, "static_dielectric_constant": 7.63, "mean_born_charges_e": {"Al": 2.97, "B": 2.49, "O": -1.85, "Ti": 4.09}}, "run_times": ["r²SCAN+rVV10 relaxation, perturbation theory with a field and Allen–Feldman sums in our DFT code (97 atoms): 371 s on 16 vCPUs (AMD EPYC)."]}